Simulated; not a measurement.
{"formula": "La3MnGaS7", "space_group": "P6_3", "property": "surface energy and band edges", "of": {"face": "(1 0 -1 1)", "terminations": ["S (out of LaS), with S (out of 3 S) at 0.29 Å and Mn at 0.77 Å beneath it as cut", "GaS, with 2 S (out of 3 S) at 0.36 Å, La (out of LaS) at 0.64 Å and Ga at 0.84 Å beneath it as cut"]}, "method": {"name": "r²SCAN on a slab", "program": "dft"}, "notes": ["The cut isn't flat, but goes round some atoms.", "The slab's two sides differ, so its energy and stress are their means, and any pair of numbers is in the order of the terminations.", "The slab is bare and stoichiometric. A learned potential (PET-OMat) chose its cut.", "The remaining notes are on the crystal's structure and ground state.", "r²SCAN can choose the wrong magnetic order, or give one to a crystal that really has none."], "caution": "Some of these results are doubtful; see the notes after them.", "values": {"mean_surface_energy_J_per_m2": null, "ionisation_energy_eV": null, "electron_affinity_eV": null}, "structure": {"cell": {"a": 10.266, "c": 6.068}, "sites": [["La", "6c", 0.1394, 0.3748, 0], ["Mn", "2a", 0, 0, 0.2186], ["Ga", "2b", "1/3", "2/3", 0.5814], ["S", "2b", "1/3", "2/3", 0.2131], ["S", "6c", 0.0883, 0.2334, 0.4602], ["S", "6c", 0.1003, 0.5823, 0.7291]], "relaxed_in": "r²SCAN", "starting_structure": "a measured one from the Crystallography Open Database", "slab": {"atoms": 96, "thickness_A": 20.0, "surface_cell": {"a": 10.27, "b": 11.92, "gamma": 64.5}}}, "ground_state": {"method": "r²SCAN", "program": "dft", "energy_above_hull_meV_per_atom": 0, "magnetic_order": "antiferromagnetic"}, "notes_on_the_results": {"notes": ["Those differ slightly, which adds to the error of any difference between the runs, and can by itself fail a check.", "As cut, the slab has an electric field inside, from a polar cut or from charge that passes between its sides, and it wasn't relaxed. Another termination of this face needn't have one. Such a field tilts a slab's levels, and makes its energy depend on its thickness. So its figures are unreliable, and none is given as a value.", "The cut breaks 11.8 La–S (2.94 to 3.51 Å), 2.7 Mn–S (2.56 to 2.62 Å) and 1.8 Ga–S (2.23 Å) bonds per nm², besides 0.9 Mn–Mn (3.03 Å) contacts, for the two new faces together.", "The remaining notes are on the crystal's structure and ground state.", "Without a U, the gap in r²SCAN of a compound with moments on an open d shell can be several times too narrow."], "on_the_method": {"known_error": "None applies, since it gives no value."}}, "run_times": {"this_property": ["The learned potential PET-OMat, first guess at the structure, which DFT may not use (24 atoms): 9 s on 4 vCPUs (Intel Xeon).", "The learned potential PET-OMat, screening and relaxations of candidate slabs, 6 runs: from 1.9 min (at most 96 atoms, 1 face) to 7.9 min (at most 96 atoms, 12 faces) on 16 vCPUs (AMD EPYC), summing to 21 min.", "r²SCAN single point, 12 runs (spin-polarised): from 27 s (24 atoms, 28 k-points) to 5.4 min (24 atoms, 425 k-points) on 16 vCPUs (AMD EPYC), summing to 23 min.", "r²SCAN single point (120 atoms, 25 k-points, spin-polarised, cell with vacuum): 23 min on 32 vCPUs (Intel Xeon).", "r²SCAN single point, 2 runs (24 atoms, spin-polarised): 37 s (16 k-points) and 97 s (24 k-points) on 4 vCPUs (AMD EPYC).", "r²SCAN relaxation in a fixed cell, 4 runs (6 k-points, spin-polarised, cell with vacuum): from 94 s (48 atoms, 6 steps) to 2.3 min (72 atoms, 6 steps) on 16 vCPUs, summing to 8.2 min.", "r²SCAN single point with band energies, 2 runs (72 atoms, 8 k-points, bands at 17 k-points, spin-polarised, cell with vacuum): 4.3 to 4.5 min each on 16 vCPUs (AMD EPYC).", "r²SCAN single point with band energies (24 atoms, 16 k-points, bands at 1 k-point, spin-polarised): 44 s on 4 vCPUs (AMD EPYC).", "HSE06 single point with band energies (24 atoms, 16 k-points, bands at 2 k-points, spin-polarised): 2.1 min on 16 vCPUs (AMD EPYC).", "HSE06 single point (48 atoms, 4 k-points, spin-polarised, cell with vacuum): 56 min on 16 vCPUs (AMD EPYC).", "HSE06 single point, 2 runs (spin-polarised, cell with vacuum): 3.1 min (48 atoms, 4 k-points) and 3.4 min (72 atoms, 2 k-points) on 16 vCPUs (AMD EPYC).", "r²SCAN relaxation in a fixed cell, 2 runs (3 k-points, spin-polarised, cell with vacuum): 2.0 min (96 atoms, 5 steps) and 2.9 min (72 atoms, 11 steps) on 16 vCPUs (AMD EPYC).", "r²SCAN single point, 7 runs (spin-polarised): from 29 s (24 atoms, 40 k-points) to 4.5 min (24 atoms, 390 k-points) on 16 vCPUs (AMD EPYC), summing to 16 min.", "r²SCAN single point (24 atoms, 20 k-points, spin-polarised): 84 s on 4 vCPUs (Intel Xeon).", "r²SCAN single point, 2 runs (96 atoms, 30 k-points, spin-polarised, cell with vacuum): 8.2 to 8.7 min each on 32 vCPUs (AMD EPYC).", "r²SCAN single point with band energies (96 atoms, 8 k-points, bands at 17 k-points, spin-polarised, cell with vacuum): 9.7 min on 16 vCPUs (AMD EPYC).", "Together these used 63 vCPU-hours.", "These runs were for 7 cuts of its faces together."]}}